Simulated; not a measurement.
{"formula": "La2NiCu", "space_group": "Amm2", "property": "orbital make-up of the electronic states", "method": {"name": "r²SCAN, with Löwdin's projections of the states", "program": "our DFT code", "known_error": "In our tests on 61 crystals, our DFT code and VASP agreed within 0.05 eV on a centre and 1 point on a share nine times in ten, but another choice of orbitals often changes a share by 10 to 60% of itself, and typically moves a centre by 0.1 eV, or by 0.3 for an early metal's d and 0.7 for a metal's p."}, "notes": ["Our DFT code projects the states on free atoms' orbitals, made orthogonal by Löwdin's method, and our own script averages over energy, so counts and shares are approximate.", "A shell's centre is the mean energy of the middle 80% of its filled states, over all its element's atoms, and its marks are the means around their 10% and 90% points. Its count includes its share of the bonds, so a formally empty shell has one too.", "Energies are from the Fermi level, and states are counted down to −12 eV, or −17 for La 5d. A shell may have gaps between its marks, so its centre is a mean and needn't be a level. Weight in a distant band can pull a mark far out, and the centre too.", "Densities of states are of both spins, and are converged to about 5%, except beside narrow peaks and in dips. Those at the Fermi level are averaged over about 0.1 eV, so beside a steep edge they take in its tail.", "The rest of the states lies in shells that aren't named, such as most elements' outer s, or in no orbital, as between the atoms. Most metals' empty p shells aren't projected on, so their neighbours' counts and shares take in part of that weight.", "The d shell of La is wide enough to take in part of the neighbours' states, so its weight in the filled states and at the Fermi level can be too high.", "The f shell of La is empty in the free atom, so its count is mixed in from other states, and its weight in the filled states and at the Fermi level depends much on the projection."], "structure": {"cell": {"a": 4.493, "b": 3.868, "c": 11.086}, "sites": [["La", "2a", 0, 0, 0], ["La", "2b", 0.5, 0, 0.2678], ["Ni", "2a", 0, 0, 0.6926], ["Cu", "2b", 0.5, 0, 0.5656]], "relaxed_in": "r²SCAN", "starting_structure": "a calculated one from the Alexandria database"}, "values": {"filled_shells": {"La 5d": {"electrons_per_atom": 2.4, "centre_eV": -1.79, "lower_mark_eV": -3.9, "upper_mark_eV": -0.2}, "La 4f": {"electrons_per_atom": 0.2, "centre_eV": -1.55, "lower_mark_eV": -3.5, "upper_mark_eV": -0.2}, "Ni 3d": {"electrons_per_atom": 8.9, "centre_eV": -1.69, "lower_mark_eV": -2.4, "upper_mark_eV": -1.2}, "Cu 3d": {"electrons_per_atom": 9.6, "centre_eV": -3.36, "lower_mark_eV": -3.7, "upper_mark_eV": -2.7}}, "states_at_the_fermi_level_per_eV_per_atom": 0.99, "mean_states_per_eV_per_atom_in_ranges_from_the_fermi_level": {"−1.5 to 0 eV": 0.9, "−0.3 to 0 eV": 0.9, "0 to 0.3 eV": 0.84, "0 to 1.5 eV": 1.18}, "shares_at_the_fermi_level_percent": {"La 5d": 64, "Ni 3d": 9, "La 4f": 6, "Cu 3d": 3, "the rest": 19}, "states_at_the_fermi_level_per_eV_per_atom_of_its_element": {"La 5d": 1.27, "La 4f": 0.11, "Ni 3d": 0.35, "Cu 3d": 0.1}}, "ground_state": {"method": "r²SCAN", "program": "our DFT code", "energy_above_hull_meV_per_atom": 18, "magnetic_order": "none"}, "notes_on_the_results": {"notes": ["Within 1.5 eV of the Fermi level the density of states, per eV and atom and averaged over about 0.1 eV, is highest (2.71) at the lower end of that range. Within 1.5 eV of the Fermi level it is lowest (0.24) at −1.00 eV.", "The remaining notes are on the crystal's structure and ground state.", "Another structure of this formula, one from Alexandria in space group P2_1/m, lies 6 meV per atom below the crystal."]}, "run_times": {"this_property": ["Our DFT code, r²SCAN single point with density of states (4 atoms, 800 k-points, 4,860-point k-mesh for the density of states): 34 s on 16 vCPUs (AMD EPYC)."]}}